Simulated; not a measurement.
{"formula": "NaBr", "space_group": "Fm-3m", "property": "relaxed structure and formation energy", "method": {"name": "r²SCAN+rVV10", "program": "dft", "known_error": "On compounds with a large volume per atom in our tests, it missed measured formation enthalpies by 0.06 eV per atom and volumes by 1.7% on average. Its competing phases and elements may have used any of our builds. Put on one zero, their energies agreed within 0.13 meV per atom in nine of ten, but about one magnetic run in fifty ended in another state."}, "notes": ["A learned potential took the relaxation's first steps, and DFT finished it. No distortion of lower symmetry was looked for, except any that an order of spins or orbitals brings, so the crystal may be unstable against one.", "The hull is built from a list of measured and predicted phases of these elements, in the same method. Most of those were relaxed by a learned potential and then loosely by DFT, which in a few left the potential's cell as it was.", "The formation energy is relative to bcc Na and solid Br₂.", "The gap of a halide in r²SCAN+rVV10 is typically 25 to 35% too narrow, by our tests."], "values": {"formation_energy_eV_per_atom": -1.8, "energy_above_hull_meV_per_atom": 0, "cohesive_energy_eV_per_atom": 3.11, "band_gap_eV": 4.99, "gap_is_direct": true, "least_direct_gap_eV": 4.99, "density_g_per_cm3": 3.33, "volume_Å3_per_atom": 25.64, "magnetic_order": "none", "dimensions_of_bonding": 3, "is_polar": false, "nearest_neighbours_Å": {"Na–Br": 2.95}, "neighbours": {"Na": "6 Br at 2.95 Å [NaBr₆ octahedron]", "Br": "6 Na at 2.95 Å"}, "lowest_mixture_of_other_formulas": [{"formula": "Na4Br3", "space_group": "R-3m", "share_of_atoms": 0.778, "formation_energy_eV_per_atom": -1.487, "structure_is_from": "Alexandria"}, {"formula": "NaBr3", "space_group": "R-3m", "share_of_atoms": 0.222, "formation_energy_eV_per_atom": -0.847, "structure_is_from": "OQMD"}], "energy_above_that_mixture_meV_per_atom": -456}, "measured": ["Measured at 305 K: a = 5.974 Å (Deshpande, Acta Crystallographica, 1961; COD 9007464). The relaxed volume is 3.8% smaller.", "The measured enthalpy of formation is −1.871 eV per atom, taken here to be of the form with space group Fm-3m (quoted on the web site chemlab.truman.edu). Measured enthalpies take bromine as liquid, and the calculation as solid.", "The measured band gap is 7.1 eV, at an unstated temperature, taken here to be of the form with space group Fm-3m (quoted by Aguado et al., arXiv:cond-mat/9809176, 1998).", "The measured optical gap is 6.7 eV, at an unstated temperature, from the lowest absorption peak, taken here to be of the form with space group Fm-3m (quoted by Onishi and Fu, arXiv:2406.06783, 2024).", "The measured bulk modulus is 22.6 GPa, at 4.2 K (quoted by Doll and Stoll, arXiv:cond-mat/9801031, 1998).", "Another published value of the bulk modulus is 20.4 GPa, at room temperature, from an average of tabulated values (assessed by Solovyeva and von Lilienfeld, arXiv:1605.08080, 2016).", "The measured isotropic shear modulus is 11.6 GPa (quoted by Toher et al., arXiv:1611.05714, 2016).", "The measured isotropic Poisson's ratio is 0.264 (quoted by Toher et al., arXiv:1611.05714, 2016).", "The measured longitudinal speed of sound is 3.28 km/s, at 298 K (quoted by Belomestnykh, 2004).", "The measured transverse speed of sound is 1.89 km/s, at 298 K (quoted by Belomestnykh, 2004).", "The measured Debye temperature is 225 K, from elastic constants at 4.2 K (Lewis et al., Physical Review, 1967).", "The measured melting point is 1020 K (quoted by Sangster and Pelton, Journal of Physical and Chemical Reference Data, 1987).", "The measured heat capacity is 25.95 J/(K·mol of atoms), at 300 K (quoted by Nath et al., arXiv:1603.06924, 2016).", "The measured standard entropy is 43.4 J/(K·mol of atoms), at 298 K (quoted by the CRC Handbook of Chemistry and Physics, 2000).", "The measured linear thermal expansion is 42.3 × 10⁻⁶/K, at room temperature (quoted by Li, Journal of Physical and Chemical Reference Data, 1976).", "The measured Grüneisen parameter is 1.56, at 298 K (quoted by Belomestnykh et al., 2004).", "The measured thermal conductivity of the lattice is 2.8 W/(m K), at 300 K (quoted by Toher et al., arXiv:1407.7789, 2014).", "The measured highest infrared-active phonon that isn't an LO mode is 135 cm⁻¹, by far-infrared transmission, on a film (Fuller, thesis, 1965).", "The measured static permittivity is 5.78, at 4.2 K (quoted by Li, Journal of Physical and Chemical Reference Data, 1976).", "The measured electronic permittivity is 2.59 (quoted by Onishi and Fu, arXiv:2406.06783, 2024).", "The measured refractive index is 1.641, for white light, by immersion in oils, on a powder (Swanson et al., NBS Circular 539, 1954).", "The measured isotropic chemical shift of its Br atoms is −52.9 ppm, relative to solid KBr, by magic-angle-spinning NMR (quoted by Dittmer et al., Journal of Chemical Theory and Computation, 2020).", "The measured isotropic chemical shift of its Na atoms is 5.04 ppm, relative to aqueous NaCl, by magic-angle-spinning NMR (quoted by Dittmer et al., Journal of Chemical Theory and Computation, 2020).", "The measured first step of the 4f–5d absorption, at the band's low-energy edge, of dilute Eu²⁺ in this crystal is 3.02 eV (assessed by Dorenbos, Journal of Materials Chemistry C, 2023).", "The measured Stokes shift of dilute Eu²⁺ in this crystal is 0.13 eV (assessed by Dorenbos, Journal of Materials Chemistry C, 2023).", "The measured 5d–4f emission of dilute Eu²⁺ in this crystal is 2.89 eV, from the absorption and Stokes shift (assessed by Dorenbos, Journal of Materials Chemistry C, 2023).", "The measured elastic constants are C₁₁ = 48 GPa, C₁₂ = 9.86 GPa and C₄₄ = 10.7 GPa, at 4.2 K, on a single crystal (quoted by Wang et al., RSC Advances, 2016).", "Another published value of the elastic constant C₁₁ is 39.7 GPa, at 300 K, on a single crystal (quoted by Wang et al., RSC Advances, 2016).", "A measured enthalpy of formation is usually for about 298 K, and from the elements in their standard states. It includes zero-point motion and the heat that the compound and its elements take up from 0 K, which a calculated formation energy leaves out.", "A measured gap includes the effects of vibrations and of spin–orbit coupling, which usually narrow it, and an optical one is lower again by the exciton's binding. Where the gap is indirect, a value that isn't said to be direct or indirect may be the lowest direct gap.", "Measured: band gap 7.5 eV (NaCl structure, approximate value).", "Measured: band gap 7.5 eV (NaCl structure).", "Measured: band gap 7.1 eV.", "Measured: band gap 7.5 eV (rock-salt, approximate).", "Measured: cohesive energy 2.95 eV per atom.", "Measured: cohesive energy 139.5 kcal/mol, or 3.025 eV per atom (298 K).", "Measured: cohesive energy 138.6 kcal/mol.", "Measured: density 3.202 g/cm³ (rock salt, 300 K, X-ray density).", "Measured: density 3.2 g/cm³ (NaCl structure).", "Measured: density 3.203 g/cm³ (cubic, 298 K).", "Measured: formation enthalpy -90.4 kcal/mol, or -1.96 eV/atom (298 K, relative to gaseous bromine).", "Measured: formation enthalpy -361 kJ/mol (cubic, 298 K).", "Measured: formation enthalpy -361 kJ/mol (compiled standard enthalpy).", "Measured: optical gap 6.7 eV (lowest absorption peak).", "Measured: volume 26.64 Å³/atom (diffraction).", "Measured: volume 26.65 Å³/atom (305 K, diffraction)."], "structure": {"cell": {"a": 5.897}, "sites": [["Na", "4a", 0, 0, 0], ["Br", "4b", 0.5, 0.5, 0.5]], "relaxed_in": "r²SCAN+rVV10", "before_relaxation": {"source": "a measured one from the Crystallography Open Database", "space_group": "Fm-3m", "cell": {"a": 5.974}, "sites": [["Na", "4a", 0, 0, 0], ["Br", "4b", 0.5, 0.5, 0.5]]}}, "notes_on_the_results": {"notes": ["Through its 6 Br, Na shares edges with 12 Na, and corners with 6 Na (Na–Br–Na 180°).", "Learned potentials relaxed some other structures of this formula and put them higher, and DFT didn't calculate them. The nearest are in space groups P6_3mc and Pm-3m, and are estimated to lie about 125 and 160 meV per atom higher.", "The relaxed crystal is itself among the listed phases, one from the Materials Project, and the Materials Project or the COD lists a sample in its space group.", "No moments survive from a start with parallel spins.", "The band gap is direct, at Γ."]}, "run_times": {"relaxation_and_ground_state": ["r²SCAN+rVV10 single point, 2 runs (2 atoms): 3 s (9×9×9 k-mesh) and 5 s (6×6×6 k-mesh, spin-polarised) on 4 vCPUs (AMD EPYC).", "r²SCAN+rVV10 relaxation (2 atoms, 6×6×6 k-mesh, 4 steps): 5 s on 4 vCPUs (AMD EPYC).", "r²SCAN+rVV10 single point with band energies, 2 runs (2 atoms, 6×6×6 k-mesh): 3 s (bands at 2 k-points) and 4 s (bands at 45 k-points) on 4 vCPUs (AMD EPYC).", "Together these used 80 vCPU-seconds."]}}